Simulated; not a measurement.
{"formula": "Ta4Rh3Pd9", "space_group": "P-6m2", "property": "plasma frequency and Fermi velocity", "method": {"name": "r²SCAN", "program": "The DFT code and BoltzTraP2 26.3.1", "known_error": "In our tests on 28 metals, its plasma frequencies missed the measured ones by 13% in the median and were mostly too high, most of all in the magnets Fe and FeSn, at 1.7 and 2.6 times the measured."}, "notes": ["BoltzTraP2 interpolated the bands from 95 irreducible k-points. The sums over the Fermi surface are at 300 K, without spin–orbit coupling. The plasma frequency is Drude's, unscreened. All electrons are taken to have one mean free path λ, which isn't calculated. Correlations that make electrons heavier are left out."], "values": {"plasma_frequency_eV": 2.54, "rms_fermi_velocity_1e5_m_per_s": 3.77, "resistivity_times_mean_free_path_1e-16_ohm_m2": 34.1, "lowest_plasma_frequency_eV": 2.16, "highest_plasma_frequency_eV": 2.71, "resistivity_times_mean_free_path_along_best_axis_1e-16_ohm_m2": 29.9, "resistivity_times_mean_free_path_along_worst_axis_1e-16_ohm_m2": 47.6}, "structure": {"cell": {"a": 5.535, "c": 9.075}, "sites": [["Ta", "1a", 0, 0, 0], ["Ta", "1d", "1/3", "2/3", 0.5], ["Ta", "2i", "2/3", "1/3", 0.2308], ["Rh", "3j", 0.4986, 0.5014, 0], ["Pd", "3k", 0.8322, 0.1678, 0.5], ["Pd", "6n", 0.1675, 0.8325, 0.2504]], "relaxed_in": "r²SCAN", "starting_structure": "a calculated one from the Materials Project"}, "ground_state": {"method": "r²SCAN", "program": "dft", "energy_above_hull_meV_per_atom": 18, "magnetic_order": "none"}, "notes_on_the_results": {"notes": ["The plasma frequency is 2.71 eV in the ab plane and 2.16 along c, with a root mean square of 2.54. On their own k-mesh, these sums have 0.26 states per eV and atom at the Fermi level.", "The resistivity times λ is 29.9 × 10⁻¹⁶ Ω m² in the ab plane and 47.6 along c, with a harmonic mean of 34.1."]}, "run_times": {"this_property": ["r²SCAN single point with band energies, 3 runs (16 atoms, 245 k-points): from 9 s (bands at 36 k-points) to 55 s (bands at 95 k-points) on 16 vCPUs (AMD EPYC), summing to 1.8 min.", "BoltzTraP2, band interpolation and Boltzmann transport, 2 runs (16 atoms, 10 bands): 5 s (36 irreducible k-points) and 5 s (95 irreducible k-points) on 4 vCPUs (AMD EPYC).", "Together these used 29 vCPU-minutes."]}}